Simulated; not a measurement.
{"formula": "TmP", "space_group": "Fm-3m", "property": "optical response and colour of a metal", "method": {"name": "r²SCAN", "program": "our DFT code", "known_error": "In our tests on 21 metals, its reflectance near 633 nm missed the measured one by 4 percentage points in the median, but by 19 to 28 in copper, TiN and AuAl₂, and in an earlier test by 38 in VN."}, "notes": ["The spectrum is that of independent particles, without local fields or spin–orbit coupling. The free electrons' damping isn't calculated, but taken as 0.1 eV. The transitions between bands are smeared by 0.1 eV, and their lifetimes, which would smooth peaks and dips, are left out.", "A reflectance is a flat surface's at normal incidence, and the colour is that of its mirror reflection in daylight. They and ε are means over polarisations. The film is free-standing and has that mean ε, and the sunlight is AM1.5G. The sphere is far smaller than the wavelength, and a value for a range is a mean over photon energy.", "The 4f electrons of Tm are held in the core, so every transition from or to them is missing.", "The lowest plasmon is taken as the first energy at which ε₁ rises through zero with an ε₂ under 2, or under 5 if that zero is sharp. The strongest peak of energy loss can lie far higher. Over 8 eV ε₁ often grazes zero, so the plasmon can be many eV wide, and another zero could have counted. Its energy hasn't been tested against measurement.", "The remaining notes are on the crystal's structure and ground state.", "Tm is calculated as trivalent, with its 4f electrons held in the core, so their moment and levels are left out. Its PAW file is pslibrary's, regenerated with an added f projector that was set by agreement with VASP."], "structure": {"cell": {"a": 5.576}, "sites": [["Tm", "4a", 0, 0, 0], ["P", "4b", 0.5, 0.5, 0.5]], "relaxed_in": "r²SCAN", "starting_structure": "a calculated one from the Materials Project"}, "values": {"unscreened_plasma_energy_of_free_electrons_eV": 2.05, "lowest_plasmon_eV": 17.15, "interband_onset_eV": null, "reflectance_percent": {"450 nm": 34, "550 nm": 35, "633 nm": 37, "650 nm": 38}, "permittivity_at_633_nm": {"ε1": 7.8, "ε2": 11}, "interband_ε2": {"0.5 eV": 1.1, "0.75 eV": 0.42, "1 eV": 6.2, "1.25 eV": 10, "1.5 eV": 11, "2 eV": 10, "3 eV": 8.8, "5 eV": 9.0}, "colour_CIELAB": {"L*": 66, "a*": 1, "b*": 2, "C*": 3}, "sunlight_absorbed_by_an_opaque_piece_percent": 63, "daylight_through_a_10_nm_film_percent": 41, "absorption_of_a_small_sphere_in_water_um2_per_um3": {"400 to 700 nm": 12, "700 to 1350 nm": 4.0}, "mean_interband_ε2_from_800_to_2500_nm": 5.9}, "ground_state": {"method": "r²SCAN", "program": "our DFT code", "energy_above_hull_meV_per_atom": 0, "magnetic_order_without_4f_moments": "none"}, "notes_on_the_results": {"notes": ["The mean ε₁ first rises through zero at 0.53 eV, but with an ε₂ of 3.5 that is too damped to count as a plasmon. With such a loss a zero counts only if its width is under a fifth of its energy, and this one's width is 0.11 eV, which depends on the assumed damping. The lowest zero that is sharp, or has little loss, is the plasmon at 17.15 eV.", "Up to 8 eV, the mean ε₂ of the transitions between bands has local peaks of 12 at 1.7 eV and 10 at 6.2 eV. It is already over 1 at 0.3 eV, the lowest energy that is looked at, so no onset is given. But it falls under 1 higher up. Counting only energies below 5 eV, it stays there longest from 0.52 eV, and that stretch ends at 0.81 eV. A clear window, in which it stays under 1 just above the plasmon, is looked for only where the plasmon lies under 5 eV.", "Between 0.5 and 5 eV, a small sphere of it in water absorbs with its most prominent peak at 0.50 eV, where its cross-section for each volume is 12 μm² per μm³ and ε is −2.4 + 4.3i. By 5 eV that cross-section has risen further, to 38. The sphere's plasmon needs ε₁ near −3.5 and a small ε₂."]}, "run_times": {"this_property": ["Our DFT code, r²SCAN single point with independent-particle optics (2 atoms, 11×11×11 k-mesh, 19 empty bands): 7 s on 4 vCPUs (AMD EPYC)."]}}